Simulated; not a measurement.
{"formula": "Na2PtBr6", "space_group": "P2_1/c", "property": "electric field gradients and quadrupole couplings", "method": {"name": "r²SCAN+rVV10", "program": "dft", "known_error": "In our tests on 74 crystals, 83 quadrupole couplings of various elements lay typically 10% from the measured ones, and within 25% four times in five, though small ones can be far off."}, "notes": ["The gradients are for atoms at rest. Vzz is the tensor's principal value of largest size. A coupling is the size of eQVzz/h, for the isotope's tabulated quadrupole moment Q (Stone, IAEA, INDC(NDS)-0833, 2021). A site's number counts its element's sites in the structure's order.", "Spin–orbit coupling is left out, which can move the gradients at and beside Pt. In our tests it moved some heavy elements' by next to nothing, and Bi's in Bi₂Se₃ by over half.", "The remaining notes are on the crystal's structure and ground state.", "In our tests on compounds of Rh, Ir, Pd, Pt or Au with oxygen or a halogen, the gap in r²SCAN+rVV10 was typically 30 to 50% narrower than HSE06's, which may itself be too wide."], "caution": "Some of these results are doubtful; see the notes after them.", "values": {"sites": {"Na": {"Vzz_1e21_V_per_m2": 0.31, "asymmetry": 0.86, "isotope": "23Na", "quadrupole_coupling_size_MHz": 0.789, "highest_NQR_line_MHz": 0.441}, "Pt": {"Vzz_1e21_V_per_m2": null}, "Br1": {"Vzz_1e21_V_per_m2": 54.9, "asymmetry": 0.11, "Vzz_axis": "towards a neighbouring Pt", "isotope": "79Br", "quadrupole_coupling_size_MHz": 410, "highest_NQR_line_MHz": 205}, "Br2": {"Vzz_1e21_V_per_m2": 55.4, "asymmetry": 0.03, "Vzz_axis": "towards a neighbouring Pt", "isotope": "79Br", "quadrupole_coupling_size_MHz": 414, "highest_NQR_line_MHz": 207}, "Br3": {"Vzz_1e21_V_per_m2": 53.7, "asymmetry": 0.04, "Vzz_axis": "towards a neighbouring Pt", "isotope": "79Br", "quadrupole_coupling_size_MHz": 401, "highest_NQR_line_MHz": 200}}}, "structure": {"cell": {"a": 6.811, "b": 7.106, "c": 11.907, "beta": 123.91}, "sites": [["Na", "4e", 0.2905, 0.0911, 0.7594], ["Pt", "2a", 0, 0, 0], ["Br", "4e", 0.1309, 0.0158, 0.2409], ["Br", "4e", 0.2296, 0.7045, 0.048], ["Br", "4e", 0.3502, 0.1897, 0.0549]], "relaxed_in": "r²SCAN+rVV10", "starting_structure": "a calculated one from the Alexandria database"}, "ground_state": {"method": "r²SCAN+rVV10", "program": "dft", "energy_above_hull_meV_per_atom": 0, "magnetic_order": "none"}, "notes_on_the_results": {"notes": ["In 10²¹ V/m², Vzz comes out as −1.04 (asymmetry 0.71) at Pt. That isn't given as a value, since it's what is left of large parts that cancel, on which our codes have disagreed.", "By Löwdin's projections, Br1's p orbital along the axis of Vzz holds 1.48 electrons, and the two across it 1.95 each on average; Br2's p orbital along the axis of Vzz holds 1.48 electrons, and the two across it 1.95 each on average; Br3's p orbital along the axis of Vzz holds 1.49 electrons, and the two across it 1.95 each on average. These counts move charge from anions to cations, so they compare only between sites with like neighbours, and to about 0.03 electron. In our tests such counts followed large changes of a gradient, but not always those of about 10%.", "Where the asymmetry is near 1, Vzz's sign and axis say little."]}, "run_times": {"this_property": ["r²SCAN+rVV10 single point with electric field gradients (18 atoms, 90 k-points): 13 s on 16 vCPUs (Intel Xeon).", "r²SCAN+rVV10 single point (18 atoms, 90 k-points): 22 s on 16 vCPUs (Intel Xeon).", "Together these used 9.3 vCPU-minutes."]}}